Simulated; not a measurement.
{"formula": "NaLi3Mg4F12", "space_group": "Im-3", "property": "electric field gradients and quadrupole couplings", "method": {"name": "r²SCAN", "program": "dft", "known_error": "In our tests on 74 crystals, 83 quadrupole couplings of various elements lay typically 10% from the measured ones, and within 25% four times in five, though small ones can be far off."}, "notes": ["The gradients are for atoms at rest. Vzz is the tensor's principal value of largest size. A coupling is the size of eQVzz/h, for the isotope's tabulated quadrupole moment Q (Stone, IAEA, INDC(NDS)-0833, 2021).", "The remaining notes are on the crystal's structure and ground state.", "The gap of a halide in r²SCAN is typically 25 to 35% too narrow, by our tests."], "structure": {"cell": {"a": 7.431}, "sites": [["Na", "2a", 0, 0, 0], ["Li", "6b", 0, 0.5, 0.5], ["Mg", "8c", 0.25, 0.25, 0.25], ["F", "24g", 0, 0.1798, 0.3062]], "relaxed_in": "r²SCAN", "starting_structure": "a calculated one from the Alexandria database"}, "values": {"sites": {"Na": {"Vzz_1e21_V_per_m2": 0.0}, "Li": {"Vzz_1e21_V_per_m2": 0.32, "asymmetry": 0.1, "isotope": "7Li", "quadrupole_coupling_size_MHz": 0.305, "highest_NQR_line_MHz": 0.153}, "Mg": {"Vzz_1e21_V_per_m2": 0.083, "asymmetry": 0.0, "Vzz_axis": "along ⟨111⟩", "isotope": "25Mg", "quadrupole_coupling_size_MHz": 0.4, "highest_NQR_line_MHz": 0.12}, "F": {"Vzz_1e21_V_per_m2": 3.36, "asymmetry": 0.61}}}, "ground_state": {"method": "r²SCAN", "program": "dft", "energy_above_hull_meV_per_atom": 32, "magnetic_order": "none"}, "notes_on_the_results": {"notes": ["Among the atoms of Mg, Vzz lies along 4 different directions."]}, "run_times": {"this_property": ["r²SCAN single point with electric field gradients (20 atoms, 6×6×6 k-mesh): 9 s on 4 vCPUs (Intel Xeon)."]}}